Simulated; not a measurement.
{"formula": "Na2YAcSe4", "space_group": "P2/m", "property": "refractive index and optical absorption", "method": {"name": "r²SCAN+rVV10 by independent particles, moved to HSE06's gap, without excitons, local fields, phonons or spin–orbit coupling", "program": "dft", "known_error": "In our tests on 54 crystals with direct gaps over 1.2 eV, it missed the refractive index measured below the gap by 3% on average, while Abbe numbers were about a quarter too high, and absorption near the edge was often only half the measured."}, "notes": ["The onsets share the error of HSE06's gap. In our tests on 150 semiconductors to which it gave 1 to 4 eV, HSE06 missed the measured gap by 0.3 eV on average, and was up to about 1 eV too narrow in ionic ones.", "The remaining notes are on the crystal's structure and ground state.", "The gap in r²SCAN+rVV10 is typically 20 to 30% too narrow, by our tests.", "With spin–orbit coupling a gap in r²SCAN+rVV10 is usually too narrow, so it needn't be nearer the real one than the gap without."], "caution": "Some of these results are doubtful; see the notes after them.", "structure": {"cell": {"a": 7.32, "b": 4.298, "c": 7.47, "beta": 109.84}, "sites": [["Na", "1a", 0, 0, 0], ["Na", "1f", 0, 0.5, 0.5], ["Y", "1e", 0.5, 0.5, 0], ["Ac", "1g", 0.5, 0, 0.5], ["Se", "2m", 0.2638, 0, 0.7704], ["Se", "2n", 0.2552, 0.5, 0.233]], "relaxed_in": "r²SCAN+rVV10", "starting_structure": "a calculated one from the Alexandria database"}, "values": {"refractive_index_at_long_wavelengths": 2.32, "electronic_permittivity": 5.37, "refractive_index_at_589_nm": 2.46, "refractive_index_at_589_nm_by_polarisation": {"perpendicular to the bc plane": 2.37, "along b": 2.5, "along c": 2.52}, "birefringence_at_long_wavelengths": 0.115, "birefringence_at_589_nm": 0.15, "abbe_number": 11, "onset_of_direct_absorption_at_1_per_μm_eV": 3.34, "onset_above_band_gap_eV": 0.5, "onset_of_direct_absorption_at_10_per_μm_eV": 3.55, "direct_absorption_at_589_nm_per_μm": 0, "efficiency_of_an_ideal_solar_cell_0.5_μm_thick_by_direct_absorption_percent": 1.9}, "ground_state": {"method": "r²SCAN+rVV10", "program": "dft", "energy_above_hull_meV_per_atom": 24, "magnetic_order": "none"}, "notes_on_the_results": {"notes": ["Every transition is moved up by 0.45 eV, which makes the least direct gap 2.90 eV, as in HSE06. The band gap in HSE06 is 2.84 eV, and without phonons nothing is absorbed between the two.", "The transition across r²SCAN+rVV10's least direct gap, at Γ, is weak: its Kane energy 2|p|²/m is 0.03 eV, as a mean over polarisations. That is summed over the 2 transitions within about 0.03 eV of the lowest. The first transition at that point whose mean Kane energy is 1 eV or more lies 0.65 eV higher.", "Direct absorption that is under 1 per μm, but can still matter in a thick piece, begins at the least direct gap of 2.90 eV.", "Some polarisation reaches 1 per μm at 3.30 eV, and at 3.44 eV all of them do, a spread of 0.14 eV. The first polarisation lies along b and the last at 37° from a, 90° apart.", "Up to 10 eV, the mean ε₂, smoothed by 0.1 eV, has peaks of 7.1 at 4.2 eV and 9.0 at 6.7 eV.", "Sunlight (AM1.5G) offers 2.8 mA/cm² above the band gap of 2.84 eV, of which a film 500 nm thick on a mirror, with no reflection at its front, absorbs 0.8 by direct transitions. With only the radiative loss of a perfect absorber with that gap, a film's efficiency would be 1.9%.", "Spin–orbit coupling, which is left out, narrows the least direct gap by 0.16 eV, and may move the onsets by as much. The Abbe number would be lower, with the edge so near to blue light."]}, "run_times": {"this_property": ["HSE06 single point with band energies (8 atoms, 48 k-points, bands at 6 k-points): 24 s on 16 vCPUs (AMD EPYC).", "r²SCAN+rVV10 single point with independent-particle optics, 2 runs (8 atoms, 80 k-points): 51 s (1 k-point for the optics, 33 empty bands) and 14 min (57 empty bands, k·p interpolation between the k-points) on 4 vCPUs (Intel Xeon).", "Together these used 66 vCPU-minutes."]}}